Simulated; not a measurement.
{"material": "amorphous Si₄₇Al₃₅Zr₁₈ oxide", "family": "silicate glasses and oxynitrides", "design": {"base": "Si", "second": "Al", "second_percent": 35, "third": "Zr", "third_percent": 18, "fourth": null, "fourth_percent": 0, "nitrogen": 0}, "nominal_atomic_percent": {"Al": 12.39, "O": 64.6, "Si": 16.64, "Zr": 6.37}, "method": "The learned potential PET-MAD-S 1.6 cooled 6 melts of about 97 atoms (starting temperature 3500 to 4100 K) at 78 to 89 K/ps, with its pressure corrected to DFT's, to 45% of their starting temperature, and then to 300 K in a few ps. r²SCAN+rVV10 then relaxed each glass's atoms and volume at 0 K. Springs kept the hot anions from pairing. So fast a quench leaves more disorder than a real glass has, and the composition may really crystallise or unmix. VASP then calculated the cells in r²SCAN+rVV10 at one k-point, without spin. A cell counts as relaxed if no force is over 0.15 eV/Å. A learned potential proposes how the ions follow a strain or a field, and directions in which it slides are pinned. That can leave one cell's modulus a fifth too high. The moduli are Voigt's averages, an upper bound. Neighbours are counted within 1.32 times the cation's usual distance to its three nearest anions, and their means are over the cations. The mean bond length averages each kind of bond's median. The formation energy is from the elements' crystals and molecules, whose runs had their own cutoff and k-meshes, with no correction. The electrons' responses are plain r²SCAN's. The spectrum is of independent electrons on a finer mesh, with the empty bands raised by HSE06's shift. Tauc's line is fitted where α is 30,000 to 200,000 per cm, and no gap is given where it ends well below the cells' lowest transitions. The index is at 633 nm, from ε∞ in a finite field, with that spectrum's dispersion.", "check_against_measurements": {"summary": "Against measurements on dense films and bulk glasses of oxides and oxynitrides, this method's mean error, and its root-mean-square error in a change, were: density 1% low and 5% (45 cases); Young's modulus 18% low and 21% (29 cases); index 1% high and 3% (34 cases); dielectric constant κ 3% low and 37% (76 cases); Tauc gap 13% low and 23% (31 cases, and 1 with no value). Over amorphous materials of all sorts, they were 1% high and 2% for 50 bond lengths, and 1% high and 13% for 53 coordination numbers. No formation energy or thermal conductivity was compared.", "properties": {"density": {"bar": "met", "least_change_taken_as_resolved": "12%"}, "Young's modulus": {"bar": "missed, with an error in a change of 21% (23% among films), against a bar of 11% and 64% for predicting no change", "least_change_taken_as_resolved": "26%"}, "refractive index": {"bar": "missed, with an error in a change of 4.1% among films, against a bar of 3.5% and 19% for predicting no change", "least_change_taken_as_resolved": "7%"}, "dielectric constant κ": {"bar": "missed, with an error in a change of 37% (45% among films), against a bar of 15% and 90% for predicting no change", "least_change_taken_as_resolved": "45%"}, "Tauc gap": {"bar": "missed, with an error in a change of 23%, against a bar of 9% and 39% for predicting no change", "least_change_taken_as_resolved": "26%"}, "mean bond length": {"bar": "missed, with an error in a change of 2.7% among films, against a bar of 2% and 22% for predicting no change", "least_change_taken_as_resolved": "4%"}, "mean coordination number": {"bar": "missed, with an error in a change of 13% (15% among films), against a bar of 10% and 69% for predicting no change", "least_change_taken_as_resolved": "17%"}}}, "density_g_per_cm3": {"mean": 3.146, "standard_error": 0.055, "cells": 6}, "youngs_modulus_gpa": {"mean": 95.723, "standard_error": 5.446, "cells": 6}, "refractive_index": {"mean": 1.666, "standard_error": 0.018, "cells": 4}, "static_dielectric_constant": {"mean": 7.228, "standard_error": 0.318, "cells": 4}, "tauc_gap_ev": {"mean": 5.748, "standard_error": 0.071, "cells": 4}, "mean_coordination": {"mean": 4.515, "standard_error": 0.03, "cells": 6}, "mean_bond_length_angstrom": {"mean": 1.806, "standard_error": 0.003, "cells": 6}, "formation_energy_ev_per_atom": {"mean": -3.135, "standard_error": 0.006, "cells": 6}, "reuss_lower_bound_on_youngs_modulus_gpa": 83.198, "neighbours": {"Al": {"O": {"number": 4.389, "median_distance_angstrom": 1.794}}, "O": {"Al": {"number": 0.84, "median_distance_angstrom": 1.794}, "Si": {"number": 1.035, "median_distance_angstrom": 1.623}, "Zr": {"number": 0.598, "median_distance_angstrom": 2.142}}, "Si": {"O": {"number": 4.01, "median_distance_angstrom": 1.623}}, "Zr": {"O": {"number": 6.081, "median_distance_angstrom": 2.142}}}, "spectrum": {"note": "Near and below the gap it includes the defect states that so fast a quench leaves.", "photon_energy_ev": [4.7, 5.2, 5.7, 6.2, 6.7, 7.2, 7.7, 8.2, 8.7], "epsilon_2": [0.0, 0.0, 0.007, 0.13, 0.491, 0.94, 1.419, 1.517, 1.621]}, "notes_on_the_results": {"remarks": ["HSE06's highest filled and lowest empty levels at Γ, which may be a defect's, lie 5.60, 5.43, 5.35, 5.81 eV apart in the cells. It puts the six levels on each side of the gap 1.23 eV further apart, on average, than r²SCAN does.", "Tauc's line is fitted to the cells' mean r²SCAN spectrum of independent electrons, raised by that much, where α is 30,000 to 200,000 cm⁻¹. α first reaches 10,000 cm⁻¹ at 6.05 eV and 100,000 cm⁻¹ at 6.80 eV.", "The cells' own indices are 1.626, 1.711, 1.664, 1.661, and those cells' mean density is 3.112 g/cm³."]}, "run_times": ["melt and quench on the learned potential PET-MAD-S 1.6 (with VASP's single points, to correct its pressure), 6 runs (96 to 99 atoms): 3,388 to 10,844 s each on 4 vCPUs (AMD EPYC, Intel Xeon).", "r²SCAN+rVV10 relaxation in VASP, 6 runs (96 to 99 atoms): 220 to 508 s each on 16 vCPUs (AMD EPYC).", "r²SCAN response to a field in VASP, 4 runs (96 to 99 atoms): 1,284 to 1,546 s each on 16 vCPUs (AMD EPYC).", "r²SCAN response to a field in VASP (again, by damped steps, as the Born charges had missed their sum rule) (99 atoms): 1,383 s on 16 vCPUs (Intel Xeon).", "r²SCAN+rVV10 force constants in VASP, 4 runs (96 to 99 atoms): 355 to 694 s each on 16 vCPUs (Intel Xeon).", "r²SCAN+rVV10 elastic constants in VASP, 6 runs (96 to 99 atoms): 525 to 1,029 s each on 16 vCPUs (AMD EPYC, Intel Xeon).", "HSE06 levels in VASP, 4 runs (96 to 99 atoms): 134 to 406 s each on 16 vCPUs (AMD EPYC).", "r²SCAN optical spectrum in VASP, 4 runs (96 to 99 atoms): 478 to 665 s each on 16 vCPUs (AMD EPYC, Intel Xeon)."]}